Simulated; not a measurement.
{"formula": "Nb7Fe3B8", "space_group": "P6/mmm", "property": "electric field gradients and quadrupole couplings", "method": {"name": "r²SCAN", "program": "dft", "known_error": "In our tests on 74 crystals, none a known magnet or with a U, 83 quadrupole couplings lay typically 10% from the measured ones, but small ones can be far off, and in four salts with nearly degenerate d orbitals Fe's Mössbauer splittings were mostly 1.6 to 3 times too large."}, "notes": ["The gradients are for atoms at rest. Vzz is the tensor's principal value of largest size. A coupling is the size of eQVzz/h, for the isotope's tabulated quadrupole moment Q (Stone, IAEA, INDC(NDS)-0833, 2021). A site's number counts its element's sites in the structure's order.", "The remaining notes are on the crystal's structure and ground state.", "r²SCAN puts the magnetic metals Cr, Fe and Co too low in energy beside many of their compounds, so one that has been made can seem unstable, most of all where that element is among its competing phases.", "r²SCAN can give a metal moments that are too large, or that the real one lacks, and can choose the wrong order."], "caution": "Some of these results are doubtful; see the notes after them.", "structure": {"cell": {"a": 8.36, "c": 3.282}, "sites": [["Nb", "1a", 0, 0, 0], ["Nb", "6l", 0.2119, 0.4238, 0], ["Fe", "3g", 0.5, 0, 0.5], ["B", "2d", "1/3", "2/3", 0.5], ["B", "6k", 0.2173, 0, 0.5]], "relaxed_in": "r²SCAN", "starting_structure": "a calculated one from the Open Quantum Materials Database"}, "values": {"sites": {"Nb1": {"Vzz_1e21_V_per_m2": 1.51, "asymmetry": 0.18, "isotope": "93Nb", "quadrupole_coupling_size_MHz": 11.7, "highest_NQR_line_MHz": 1.95}, "Nb2": {"Vzz_1e21_V_per_m2": -1.45, "asymmetry": 0.26, "isotope": "93Nb", "quadrupole_coupling_size_MHz": 11.2, "highest_NQR_line_MHz": 1.86}, "Fe": {"Vzz_1e21_V_per_m2": -0.69, "asymmetry": 0.82}, "B1": {"Vzz_1e21_V_per_m2": -0.42, "asymmetry": 0.0, "Vzz_axis": "along c", "isotope": "11B", "quadrupole_coupling_size_MHz": 0.408, "highest_NQR_line_MHz": 0.204}, "B2": {"Vzz_1e21_V_per_m2": 0.19, "asymmetry": 0.49, "Vzz_axis": "at right angles to c", "isotope": "11B", "quadrupole_coupling_size_MHz": 0.191, "highest_NQR_line_MHz": 0.099}}}, "ground_state": {"method": "r²SCAN", "program": "dft", "energy_above_hull_meV_per_atom": 6, "magnetic_order": "ferrimagnetic"}, "notes_on_the_results": {"notes": ["By Löwdin's projections, B1's p orbital along the axis of Vzz holds 0.93 electrons, and the two across it 0.92 each on average; B2's p orbital along the axis of Vzz holds 0.90 electrons, and the two across it 0.88 each on average. These counts move charge from anions to cations, so they compare only between sites with like neighbours, and to about 0.03 electron. In our tests an imbalance of under 0.2 electron followed the gradient poorly.", "At Nb1, Nb2 and Fe, a coarser mesh of k-points may change the gradient by up to a quarter, or by 0.04 × 10²¹ V/m² where it is small.", "The gradients are those of the magnetic state, whose order, uneven filling of the orbitals or slight distortion can give a site a gradient or an asymmetry that the structure's symmetry forbids. Where it makes a site's atoms differ, the largest is given. Vzz runs from +0.163 to +0.195 at B2, from −1.45 to −1.17 at Nb2 and from −0.69 to +0.16 at Fe. An NQR line leaves out the hyperfine field of that order, which would split it.", "Where the asymmetry is near 1, Vzz's sign and axis say little.", "The remaining notes are on the crystal's structure and ground state.", "A non-collinear magnetic order, of which none was calculated, is likely to be lower."]}, "run_times": {"this_property": ["r²SCAN single point with electric field gradients, 2 runs (18 atoms, spin-polarised): 34 s (468 k-points) and 77 s (1,008 k-points) on 16 vCPUs (AMD EPYC).", "r²SCAN single point (18 atoms, 540 k-points, spin-polarised): 69 s on 16 vCPUs (AMD EPYC).", "Together these used 48 vCPU-minutes."]}}